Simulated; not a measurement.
{"formula": "TlCl", "space_group": "Pm-3m", "property": "the electronic and static permittivities, Born charges and optical vibrations at Γ", "method": {"name": "the dielectric response, starting from the crystal as relaxed in B3LYP", "program": "our DFT code", "run_in": "B3LYP", "as_run": ["Our DFT code calculated the response to a field and the vibrations at Γ by perturbation theory in B3LYP, for the relaxed crystal."], "by_quantity": ["birefringence: B3LYP, of the electrons alone, at long wavelengths; in size", "refractive index: B3LYP, of the electrons alone, at long wavelengths"], "in_general": "Perturbation theory gives the electronic permittivity and, except in most magnets, the Born charges. Where it can't take the ground state's functional, another stands in. Harmonic vibrations give the ions' part. Against measurements, r²SCAN's electronic permittivity was typically 5% off (HSE06's 2%), at worst 31% high or 66% low, and the top frequency 3%. Across 120 crystals, r²SCAN's static permittivity was typically 4% off below 20, and 21% above. Our DFT code gives the electrons' response and force constants. A repeat uses VASP. Our own scripts take slopes where runs give only forces or Berry phases, impose symmetry and sum rules, find the modes, and apply Gonze and Lee's formulas."}, "notes": ["Our DFT code calculated the response to a field and the vibrations at Γ by perturbation theory in B3LYP, for the relaxed crystal."], "caution": "Some of these results are doubtful; see the notes after them.", "values": {"electronic_permittivity": 4.22, "static_permittivity": null, "refractive_index": 2.053, "birefringence": 0, "lowest_optical_vibration_at_Γ_in_cm⁻¹": -30, "highest_vibration_at_Γ_without_the_longitudinal_shift_in_cm⁻¹": -30, "highest_vibration_at_Γ_with_the_longitudinal_shift_in_cm⁻¹": 145}, "structure": {"cell": {"a": 3.976}, "sites": [["Tl", "1a", 0, 0, 0], ["Cl", "1b", 0.5, 0.5, 0.5]], "relaxed_in": "B3LYP", "starting_structure": "a measured one from the Crystallography Open Database"}, "notes_on_the_results": {"notes": ["Electronic permittivity ε∞, with the ions held: 4.22. Well below the gap and above the vibrations, the mean gives a refractive index of 2.053.", "Born charges in e, as means over directions: Tl +1.89, Cl −1.89.", "The static permittivity is too unsure to count as a result. A vibration at Γ is imaginary, at 30i cm⁻¹, so in B3LYP the crystal would distort, unless zero-point motion or heat holds it. The ions' response holds only at a minimum. Moving the atoms along the vibration at 30i cm⁻¹ would lower the space group to P4mm, R3m or Amm2, or further, depending on how its components are combined. From the electrons and the real vibrations alone, the static permittivity would be 4.22.", "Optical vibrations at Γ, without the longitudinal shift, in cm⁻¹: 30i* (×3). Those marked * are infrared-active. With the field that a long polar wave brings, the highest frequency in any direction is 145 cm⁻¹."], "on_the_method": {"caveats": ["The static permittivity is too unsure to count as a result. A vibration at Γ is imaginary, at 30i cm⁻¹, so in B3LYP the crystal would distort, unless zero-point motion or heat holds it."]}}, "run_times": {"this_calculation": ["Our DFT code, B3LYP DFPT Γ-point phonons with their ground state (2 atoms, 256 k-points): 26 s on 16 vCPUs (Intel Xeon).", "Our DFT code, B3LYP single point (2 atoms, 5×5×5 k-mesh): 5 s on 16 vCPUs (Intel Xeon).", "Our DFT code, B3LYP DFPT permittivity and Born charges with their ground state, 2 runs (2 atoms): 10 s (5×5×5 k-mesh) and 18 s (256 k-points) on 16 vCPUs (Intel Xeon).", "Together these used 16 vCPU-minutes."]}}